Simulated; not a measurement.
{"formula": "TaMnZn", "space_group": "R-3m", "property": "orbital make-up of the electronic states", "method": {"name": "r²SCAN, with Löwdin's projections of the states", "program": "our DFT code", "known_error": "In our tests on 61 crystals, our DFT code and VASP agreed within 0.05 eV on a centre and 1 point on a share nine times in ten, but another choice of orbitals often changes a share by 10 to 60% of itself, and typically moves a centre by 0.1 eV, or by 0.3 for an early metal's d and 0.7 for a metal's p."}, "notes": ["Our DFT code projects the states on free atoms' orbitals, made orthogonal by Löwdin's method, and our own script averages over energy, so counts and shares are approximate.", "A shell's centre is the mean energy of the middle 80% of its filled states, over all its element's atoms, and its marks are the means around their 10% and 90% points. Its count includes its share of the bonds, so a formally empty shell has one too.", "In our tests against measurement (in arXiv:1505.05245 and arXiv:2007.11150), r²SCAN put the d states of Zn and Cd 1.6 to 3.2 eV too high.", "Energies are from the Fermi level, and states are counted down to −12 eV, or −17 for Ta 5d and Zn 3d. A shell may have gaps between its marks, so its centre is a mean and needn't be a level. Weight in a distant band can pull a mark far out, and the centre too.", "Densities of states are of both spins, and are converged to about 5%, except beside narrow peaks and in dips. Those at the Fermi level are averaged over about 0.1 eV, so beside a steep edge they take in its tail.", "The rest of the states lies in shells that aren't named, such as most elements' outer s, or in no orbital, as between the atoms. Most metals' empty p shells aren't projected on, so their neighbours' counts and shares take in part of that weight.", "These states are calculated without spin–orbit coupling, which would split Ta 5d.", "The remaining notes are on the crystal's structure and ground state.", "A non-collinear magnetic order, of which none was calculated, may be lower.", "r²SCAN can give a metal moments that are too large, or that the real one lacks, and can choose the wrong order."], "caution": "The crystal's structure or ground state is in some doubt; see the notes after the results.", "structure": {"cell": {"a": 4.979, "c": 36.421}, "sites": [["Ta", "6c", 0, 0, 0.238], ["Ta", "6c", 0, 0, 0.3212], ["Ta", "6c", 0, 0, 0.4547], ["Mn", "18h", 0.1644, 0.8356, 0.6113], ["Zn", "3a", 0, 0, 0], ["Zn", "6c", 0, 0, 0.1112], ["Zn", "9d", 0.5, 0, 0.5]], "relaxed_in": "r²SCAN", "starting_structure": "a calculated one from the Alexandria database"}, "values": {"filled_shells": {"Ta 5d": {"electrons_per_atom": 4.3, "centre_eV": -1.91, "lower_mark_eV": -4.9, "upper_mark_eV": -0.4}, "Mn 3d": {"electrons_per_atom": 5.8, "centre_eV": -2.42, "lower_mark_eV": -4.1, "upper_mark_eV": -0.7}, "Zn 3d": {"electrons_per_atom": 9.9, "centre_eV": -7.48, "lower_mark_eV": -8.1, "upper_mark_eV": -6.9}}, "states_at_the_fermi_level_per_eV_per_atom": 0.6, "mean_states_per_eV_per_atom_in_ranges_from_the_fermi_level": {"−1.5 to 0 eV": 0.94, "−0.3 to 0 eV": 0.74, "0 to 0.3 eV": 0.53, "0 to 1.5 eV": 0.59}, "shares_at_the_fermi_level_percent": {"Ta 5d": 42, "Mn 3d": 36, "Zn 3d": 1, "the rest": 20}, "states_at_the_fermi_level_per_eV_per_atom_of_its_element": {"Ta 5d": 0.76, "Mn 3d": 0.65, "Zn 3d": 0.016}}, "ground_state": {"method": "r²SCAN", "program": "our DFT code", "energy_above_hull_meV_per_atom": 33, "magnetic_order": "antiferromagnetic"}, "notes_on_the_results": {"notes": ["Within 1.5 eV of the Fermi level the density of states, per eV and atom and averaged over about 0.1 eV, is highest (1.27) at −1.40 eV. Within 1.5 eV of the Fermi level it is lowest (0.51) at +0.25 eV.", "The remaining notes are on the crystal's structure and ground state.", "In its magnetic order, a distortion strains the crystal by up to 0.5% and shifts atoms by up to 0.03 Å, which is averaged out in the structure that is given."]}, "run_times": {"this_property": ["Our DFT code, r²SCAN single point with density of states (36 atoms, 196 k-points, 1,568-point k-mesh for the density of states, spin-polarised): 15 min on 16 vCPUs (Intel Xeon)."]}}